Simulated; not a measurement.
{"formula": "K2Sc2SnSe6", "space_group": "C2/m", "property": "Mössbauer parameters", "of": {"nucleus": "119Sn"}, "method": {"name": "r²SCAN+rVV10", "program": "dft", "known_error": "In our tests its isomer shifts missed 27 measured ones by 0.12 mm/s on average, and its splittings were typically a quarter off, and too large for tin(II)."}, "notes": ["The parameters are for atoms at rest. Velocities are for the γ ray of 23.87 keV. The splitting has the sign of eQVzz, for the excited level's tabulated quadrupole moment Q of −132 mb (Stone, IAEA, INDC(NDS)-0833, 2021).", "The isomer shift is against CaSnO₃ or SnO₂, from the density at the nucleus by a straight line that is fitted to the measured shifts of 27 sites. How well it ranks similar crystals hasn't been tested.", "Spin–orbit coupling is left out, which can move the gradients at and beside Sn. In our tests it moved some heavy elements' by next to nothing, and Bi's in Bi₂Se₃ by over half.", "The remaining notes are on the crystal's structure and ground state.", "With spin–orbit coupling a gap in r²SCAN+rVV10 is usually too narrow, so it needn't be nearer the real one than the gap without."], "caution": "The crystal's structure or ground state is in some doubt; see the notes after the results.", "values": {"sites": {"Sn": {"isomer_shift_mm_per_s": 1.34, "quadrupole_splitting_mm_per_s": 0.29, "Vzz_1e21_V_per_m2": -3.37, "asymmetry": 0.45, "Vzz_axis": "at 15° to its shortest bond (to Se)"}}}, "structure": {"cell": {"a": 6.756, "b": 11.768, "c": 8.071, "beta": 106.41}, "sites": [["K", "4g", 0, 0.1671, 0], ["Sc", "4h", 0, 0.3315, 0.5], ["Sn", "2c", 0, 0, 0.5], ["Se", "4i", 0.2656, 0, 0.3058], ["Se", "8j", 0.2339, 0.1652, 0.6966]], "relaxed_in": "r²SCAN+rVV10", "starting_structure": "a calculated one from the Alexandria database"}, "ground_state": {"method": "r²SCAN+rVV10", "program": "dft", "energy_above_hull_meV_per_atom": 18, "magnetic_order": "none"}, "notes_on_the_results": {"notes": ["By Löwdin's projections, Sn's valence shell holds 1.23 s and 2.04 p electrons, of which the p orbital along the axis of Vzz holds 0.70 electrons, and the two across it 0.67 each on average. These counts move charge from anions to cations, so they compare only between sites with like neighbours, and to about 0.03 electron. In our tests an imbalance of under 0.2 electron followed the gradient poorly. In a few test crystals an s electron was worth about +3.6 mm/s of shift, and a p electron −0.4.", "The remaining notes are on the crystal's structure and ground state.", "At its size, the gap in r²SCAN+rVV10 is typically 20 to 40% too narrow, by our tests, and can be under half the real one."]}, "run_times": {"this_property": ["r²SCAN+rVV10 single point with electric field gradients (11 atoms, 180 k-points): 13 s on 16 vCPUs (Intel Xeon).", "r²SCAN+rVV10 single point (11 atoms, 180 k-points): 24 s on 16 vCPUs (Intel Xeon).", "Together these used 9.9 vCPU-minutes."]}}